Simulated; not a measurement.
{"material": "amorphous SiO₂/largely crystalline HfO₂ with an oxide layer of 50% Ho and 50% W", "family": "dipole layers between amorphous silica and largely crystalline hafnia", "design": {"dopant": "W", "codopant": "Ho", "share": 50}, "added_cations_1e14_per_cm2": {"Ho": 3.63, "W": 3.63}, "method": "Learned potentials made this structure. NEP89 quenched the two films, and PET-MAD relaxed them, and then, with every mass set to 25 u, melted the middle of the stack at 5000 K, held it at 3200 K for 4.5 ps, cooled it to 1400 K in 9 ps and then to 100 K, and relaxed it. r²SCAN in our DFT code at 500 eV (PAW, Γ point, dipole correction) then relaxed it for up to 12 steps, towards 0.12 eV/Å. Atoms tagged 0 stayed where the potentials put them, and those tagged 2 moved as one body. The undoped stacks' and crystalline oxides' values were calculated beforehand in our DFT code, with the same PAW files. A threshold shift is the vacuum step of a blank, which is the same stack with a layer of HfO₂, less this stack's. The learned potential is poor for open 4f shells, so it melted Y in place of Ho, and only the DFT relaxation tells the two apart. There Ho is trivalent, with its 4f electrons held in the core, so their levels are left out of the gap.", "check_against_measurements": "This method missed its check: for six elements, differences between mean shifts were 0.32 V off, where 0.25 was allowed and predicting no change gives 0.44. That supports a large change's direction, and not its size. The other quantities are unchecked. No measured shift was compared for Ho. No measured shift was compared for W.", "limits": "There is no silicon channel, gate metal or fixed charge, and the layer was put at the interface by hand. The potentials have no explicit long-range electrostatics. PET-MAD's energies favour large dipoles more than r²SCAN's do, so it probably exaggerates differences between layers. The slab's free faces can set its gap. The melt's height is fixed by an assumed volume for each oxide, which the added thickness mostly repeats.", "note": "This is one small glass. Its step scatters from glass to glass by 0.6 to 1.2 V, depending on the layer, so only the mean of many is a prediction. A state's shares are as our DFT code divides it among the atoms, and another division would give other shares.", "caution": "Some of these results are doubtful; see the notes after them.", "zero_of_the_shifts": "The blank only adds HfO₂ to HfO₂, which should shift nothing, yet its vacuum step lies 0.26 ± 0.05 V from that of the stack with no layer, for an unknown cause. So the zero of these shifts is unsure by about that much, and those from the blank were mostly more negative than the measured ones. This layer's mean shift is negative from the blank and positive from the stack with no layer, so the calculation doesn't show which way it moves a threshold.", "threshold_shift_of_all_cells_V": {"mean": -0.226, "standard_error": 0.082, "cells": 126, "mean_from_the_stack_with_no_layer": 0.037}, "r2SCAN": {"vacuum_step_hafnia_less_silica_eV": -1.13, "slab_gap_eV": 3.261, "highest_filled_state_shares": {"O": 0.94, "Si": 0.02, "Hf": 0.02, "W": 0.0, "Ho": 0.01}, "lowest_empty_state_shares": {"O": 0.39, "Si": 0.0, "Hf": 0.1, "W": 0.51, "Ho": 0.0}, "threshold_shift_V": 0.161, "largest_force_left_eV_per_angstrom": 0.08, "dopants": {"Ho": {"effective_coordination_number": 5.41, "oxygen_bond_angstrom": 2.261, "share_of_its_oxygens_on_Si": 0.39, "share_of_its_oxygens_on_Hf": 0.44}, "W": {"effective_coordination_number": 4.41, "oxygen_bond_angstrom": 1.827, "share_of_its_oxygens_on_Si": 0.0, "share_of_its_oxygens_on_Hf": 0.61}}, "Si_O_Si_bridges": 44, "oxygens_on_one_Si": 8, "O_O_bonds": 0}, "structure_from_the_learned_potentials": {"cell_angstrom": [10.5, 10.5, 30.0], "elements": "O O O Si O O Si O O Si Si Si O O Si Si O Si O Si O Si Si Si O O Si O Si O O O Si Si O O Si O O Si O O Si O O O O O O O O O O Si O Si Si O O Si O O O O O O O O Si O O O O Hf Hf O O O O O O O O Hf Hf O O Hf O O O Hf O O O O Hf Hf O O O O Hf O Hf O O O Hf O Hf Hf O O O O O Hf Hf Hf O O O Hf Hf O O Hf O Hf O O O Hf O Hf O O O O Hf O Hf O O W O O O O O Ho O O Ho O O W O O O O W Ho W Ho O O O O", "tags": "01101111001111000100001000001101110101111011110100001100111001111000101021211221222121121211111111222211122221221211122112212211122222112112221111111111111111111111111111", "positions_angstrom": [[9.99, 1.163, 5.363], [3.767, 1.806, 12.076], [6.007, 9.603, 14.616], [6.334, 0.602, 7.153], [10.041, 8.39, 9.355], [1.569, 6.791, 12.972], [7.528, 3.367, 11.761], [2.282, 1.367, 8.496], [8.33, 4.993, 7.856], [7.31, 4.896, 9.12], [0.719, 1.546, 9.026], [2.844, 6.679, 10.112], [8.301, 10.016, 10.817], [0.043, 0.365, 9.856], [10.016, 8.405, 7.744], [2.273, 7.023, 6.973], [2.165, 5.665, 6.075], [5.664, 7.473, 9.703], [5.89, 4.426, 8.439], [10.462, 2.546, 6.152], [2.137, 4.033, 8.144], [7.879, 7.685, 5.93], [9.993, 0.542, 15.407], [8.198, 4.75, 6.239], [9.816, 9.944, 7.243], [5.176, 10.099, 6.601], [4.969, 8.501, 6.823], [7.59, 0.715, 6.134], [4.906, 2.172, 11.013], [6.911, 6.434, 9.582], [8.616, 7.689, 7.367], [1.057, 0.009, 15.624], [3.32, 2.621, 13.431], [9.854, 9.545, 10.48], [2.608, 6.528, 8.498], [5.867, 0.89, 10.679], [9.007, 10.452, 5.918], [8.779, 10.074, 15.66], [4.078, 2.852, 9.781], [6.815, 10.195, 10.1], [2.072, 9.422, 13.268], [3.49, 7.952, 6.378], [1.737, 5.187, 12.475], [0.017, 8.921, 11.826], [8.308, 2.012, 12.119], [3.474, 10.469, 15.34], [8.546, 9.016, 5.166], [7.917, 4.017, 10.31], [6.987, 0.029, 8.518], [0.841, 7.789, 7.022], [8.214, 6.169, 5.396], [1.482, 3.083, 5.792], [2.206, 5.402, 10.9], [2.184, 0.096, 14.378], [6.249, 7.796, 6.085], [5.566, 3.624, 7.04], [2.57, 2.861, 9.2], [4.444, 6.684, 10.398], [2.059, 1.663, 13.887], [2.477, 4.132, 6.56], [10.492, 2.224, 7.735], [5.887, 3.258, 11.72], [6.152, 8.786, 10.528], [2.254, 8.051, 10.816], [2.616, 6.063, 16.458], [5.664, 2.043, 7.353], [4.088, 3.887, 6.412], [4.992, 8.235, 8.412], [1.481, 8.266, 12.252], [6.736, 4.058, 5.992], [1.201, 2.715, 10.118], [9.41, 3.754, 5.809], [3.429, 0.441, 22.82], [1.005, 0.381, 20.338], [2.016, 5.697, 23.305], [10.265, 5.789, 17.869], [2.147, 9.373, 21.211], [8.637, 2.199, 24.785], [8.639, 9.195, 24.786], [2.074, 5.796, 21.226], [0.901, 0.448, 23.02], [6.152, 3.949, 23.02], [0.579, 9.198, 24.832], [8.233, 2.364, 17.304], [9.933, 0.447, 24.412], [3.736, 1.87, 17.034], [9.812, 9.749, 20.606], [2.017, 9.197, 23.305], [0.799, 0.591, 18.368], [8.638, 5.699, 24.787], [5.583, 9.927, 17.416], [9.356, 3.733, 20.724], [4.553, 2.502, 14.461], [6.093, 0.402, 19.992], [9.973, 1.835, 20.757], [3.13, 0.402, 19.292], [8.998, 7.844, 20.691], [5.403, 0.684, 15.82], [8.68, 7.442, 22.828], [3.387, 9.195, 24.778], [8.681, 0.443, 22.829], [0.579, 2.198, 24.833], [3.642, 7.174, 20.621], [7.46, 9.175, 21.17], [6.063, 4.05, 20.685], [6.153, 0.45, 23.02], [3.428, 3.945, 22.822], [0.9, 3.947, 23.017], [4.681, 7.447, 24.407], [8.62, 3.69, 18.847], [7.269, 9.199, 23.313], [2.015, 2.199, 23.305], [4.812, 7.332, 18.651], [5.827, 2.198, 24.833], [4.525, 5.379, 20.82], [6.147, 2.175, 17.248], [5.928, 6.22, 14.065], [4.68, 0.447, 24.405], [9.933, 3.947, 24.411], [2.842, 3.865, 20.68], [4.61, 2.581, 20.775], [0.902, 7.447, 23.019], [6.154, 7.449, 23.022], [4.276, 0.48, 20.845], [4.681, 3.947, 24.406], [5.827, 5.697, 24.834], [7.38, 5.423, 21.199], [6.134, 9.01, 19.092], [7.85, 4.266, 13.077], [7.267, 2.199, 23.312], [3.386, 2.196, 24.775], [3.388, 5.699, 24.777], [0.58, 5.696, 24.832], [9.933, 7.447, 24.411], [3.341, 3.872, 18.719], [2.451, 0.271, 17.415], [3.43, 7.443, 22.82], [7.466, 2.502, 21.169], [0.846, 4.105, 19.864], [8.678, 3.946, 22.829], [7.268, 5.698, 23.314], [5.827, 9.2, 24.833], [8.21, 0.597, 20.531], [7.819, 4.158, 16.223], [4.74, 8.892, 20.633], [0.727, 6.004, 19.332], [9.952, 0.847, 13.796], [7.391, 7.195, 16.256], [2.108, 2.029, 21.209], [6.017, 4.298, 18.692], [9.823, 2.064, 16.04], [9.642, 3.034, 13.73], [4.772, 4.519, 16.313], [2.491, 6.589, 18.97], [6.272, 3.971, 14.62], [7.026, 1.647, 14.894], [7.819, 8.163, 13.626], [3.555, 7.315, 17.154], [9.782, 5.81, 20.655], [7.759, 7.652, 19.093], [8.308, 0.854, 18.591], [0.293, 7.726, 19.669], [6.547, 7.72, 14.784], [7.894, 10.479, 13.583], [4.703, 3.39, 17.625], [7.973, 5.688, 17.795], [4.721, 7.699, 15.878], [0.383, 4.418, 12.776], [2.514, 8.768, 17.339], [2.909, 4.188, 13.148]]}, "structure_after_r2SCAN": {"cell_angstrom": [10.5, 10.5, 30.0], "elements": "O O O Si O O Si O O Si Si Si O O Si Si O Si O Si O Si Si Si O O Si O Si O O O Si Si O O Si O O Si O O Si O O O O O O O O O O Si O Si Si O O Si O O O O O O O O Si O O O O Hf Hf O O O O O O O O Hf Hf O O Hf O O O Hf O O O O Hf Hf O O O O Hf O Hf O O O Hf O Hf Hf O O O O O Hf Hf Hf O O O Hf Hf O O Hf O Hf O O O Hf O Hf O O O O Hf O Hf O O W O O O O O Ho O O Ho O O W O O O O W Ho W Ho O O O O", "tags": "01101111001111000100001000001101110101111011110100001100111001111000101021211221222121121211111111222211122221221211122112212211122222112112221111111111111111111111111111", "positions_angstrom": [[9.99, 1.163, 5.363], [3.739, 1.886, 11.982], [5.932, 9.939, 14.461], [6.334, 0.602, 7.153], [10.019, 8.401, 9.356], [1.588, 6.906, 12.946], [7.456, 3.45, 11.704], [2.27, 1.343, 8.465], [8.33, 4.993, 7.856], [7.31, 4.896, 9.12], [0.718, 1.542, 9.019], [2.824, 6.731, 10.102], [8.291, 10.07, 10.804], [0.027, 0.374, 9.839], [10.016, 8.405, 7.744], [2.273, 7.023, 6.973], [2.165, 5.665, 6.075], [5.655, 7.481, 9.713], [5.89, 4.426, 8.439], [10.462, 2.546, 6.152], [2.137, 4.033, 8.144], [7.879, 7.685, 5.93], [9.939, 0.76, 15.27], [8.198, 4.75, 6.239], [9.816, 9.944, 7.243], [5.176, 10.099, 6.601], [4.969, 8.501, 6.823], [7.59, 0.715, 6.134], [4.897, 2.208, 10.933], [6.893, 6.426, 9.6], [8.616, 7.689, 7.367], [0.988, 0.218, 15.449], [3.303, 2.752, 13.306], [9.828, 9.565, 10.47], [2.608, 6.528, 8.498], [5.866, 0.918, 10.677], [9.007, 10.452, 5.918], [8.773, 10.223, 15.466], [4.092, 2.84, 9.672], [6.805, 10.213, 10.099], [2.072, 9.567, 13.154], [3.49, 7.952, 6.378], [1.714, 5.302, 12.46], [-0.006, 8.96, 11.814], [8.16, 2.1, 12.158], [3.405, 10.703, 15.194], [8.546, 9.016, 5.166], [7.955, 3.992, 10.256], [6.987, 0.029, 8.518], [0.841, 7.789, 7.022], [8.214, 6.169, 5.396], [1.482, 3.083, 5.792], [2.132, 5.485, 10.875], [2.125, 0.281, 14.226], [6.249, 7.796, 6.085], [5.566, 3.624, 7.04], [2.569, 2.835, 9.159], [4.421, 6.719, 10.416], [2.021, 1.845, 13.747], [2.477, 4.132, 6.56], [10.492, 2.224, 7.735], [5.824, 3.367, 11.595], [6.145, 8.804, 10.522], [2.246, 8.13, 10.762], [2.404, 6.414, 16.163], [5.664, 2.043, 7.353], [4.088, 3.887, 6.412], [4.992, 8.235, 8.412], [1.483, 8.36, 12.201], [6.736, 4.058, 5.992], [1.223, 2.701, 10.103], [9.41, 3.754, 5.809], [3.074, 0.845, 22.498], [0.716, 0.739, 20.059], [1.661, 6.102, 22.983], [10.009, 6.1, 17.501], [1.753, 9.654, 20.895], [8.282, 2.603, 24.462], [8.284, 9.599, 24.464], [1.718, 6.209, 20.911], [0.546, 0.852, 22.698], [5.797, 4.353, 22.698], [0.224, 9.603, 24.51], [7.977, 2.639, 16.945], [9.578, 0.851, 24.09], [3.459, 2.251, 16.78], [9.498, 10.124, 20.319], [1.662, 9.602, 22.983], [0.596, 0.874, 18.092], [8.283, 6.103, 24.465], [5.286, 10.261, 17.265], [9.058, 4.102, 20.406], [4.586, 2.647, 14.29], [5.835, 0.804, 19.716], [9.673, 2.213, 20.438], [2.898, 0.76, 19.094], [8.695, 8.214, 20.373], [5.284, 0.98, 15.677], [8.326, 7.846, 22.505], [3.032, 9.6, 24.456], [8.326, 0.847, 22.507], [0.224, 2.603, 24.511], [3.287, 7.606, 20.346], [7.133, 9.541, 20.83], [5.747, 4.501, 20.346], [5.798, 0.854, 22.697], [3.073, 4.349, 22.5], [0.545, 4.352, 22.695], [4.326, 7.852, 24.084], [8.301, 4.032, 18.566], [6.914, 9.603, 22.99], [1.66, 2.603, 22.982], [4.534, 7.681, 18.457], [5.472, 2.602, 24.511], [4.18, 5.786, 20.538], [5.867, 2.555, 17.103], [5.755, 6.491, 13.802], [4.325, 0.851, 24.083], [9.578, 4.351, 24.089], [2.519, 4.28, 20.358], [4.312, 3.012, 20.462], [0.547, 7.851, 22.697], [5.799, 7.853, 22.699], [4.077, 0.94, 20.597], [4.326, 4.352, 24.084], [5.472, 6.101, 24.512], [7.038, 5.869, 20.887], [5.852, 9.326, 18.932], [7.769, 4.442, 12.94], [6.912, 2.603, 22.989], [3.031, 2.6, 24.453], [3.033, 6.103, 24.454], [0.226, 6.101, 24.509], [9.578, 7.851, 24.089], [3.068, 4.304, 18.404], [2.306, 0.585, 17.218], [3.075, 7.848, 22.498], [7.145, 2.913, 20.848], [0.546, 4.496, 19.527], [8.323, 4.35, 22.507], [6.913, 6.103, 22.991], [5.472, 9.604, 24.511], [7.922, 0.998, 20.205], [7.634, 4.487, 15.946], [4.42, 9.3, 20.422], [0.422, 6.388, 18.981], [9.904, 1.102, 13.669], [7.235, 7.453, 15.965], [1.788, 2.447, 20.897], [5.718, 4.787, 18.357], [9.729, 2.286, 15.891], [9.512, 3.258, 13.735], [4.519, 4.838, 15.955], [2.19, 6.957, 18.659], [6.118, 4.34, 14.397], [7.086, 1.903, 15.006], [7.635, 8.445, 13.389], [3.358, 7.63, 16.898], [9.463, 6.188, 20.298], [7.459, 7.978, 18.797], [8.057, 1.174, 18.266], [-0.081, 8.1, 19.241], [6.356, 8.002, 14.542], [7.857, 10.7, 13.506], [4.426, 3.774, 17.327], [7.741, 5.991, 17.563], [4.567, 8.004, 15.639], [0.374, 4.533, 12.806], [2.331, 9.078, 17.089], [2.937, 4.327, 13.065]]}, "notes_on_the_results": {"known_limit": "Where our DFT code holds a lanthanide's 4f shell in the core, it uses pslibrary's PAW files with an added f projector. That projector was set by agreement with VASP, so a repeat in VASP isn't wholly independent. "}, "run_times": ["melt and quench of 2 cells with the learned potential PET-MAD, 64 runs (170 atoms): 2,266 to 6,085 s each on 4 vCPUs (AMD EPYC, Intel Xeon).", "r²SCAN relaxation in our DFT code, 127 runs (170 atoms): 151 to 2,371 s each on 16 vCPUs (AMD EPYC, Intel Xeon).", "HSE06 single point in our DFT code, 4 runs (170 atoms): 523 to 592 s each on 16 vCPUs (AMD EPYC)."]}